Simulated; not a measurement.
{"formula": "Zr4W2Al3C3", "space_group": "C2/c", "property": "plasma frequency and Fermi velocity", "method": {"name": "r²SCAN", "program": "The DFT code and BoltzTraP2 26.3.1", "known_error": "In our tests on 28 metals, its plasma frequencies missed the measured ones by 13% in the median and were mostly too high, most of all in the magnets Fe and FeSn, at 1.7 and 2.6 times the measured."}, "notes": ["BoltzTraP2 interpolated the bands from 3472 irreducible k-points. The sums over the Fermi surface are at 300 K, without spin–orbit coupling. The plasma frequency is Drude's, unscreened. All electrons are taken to have one mean free path λ, which isn't calculated. Correlations that make electrons heavier are left out."], "structure": {"cell": {"a": 9.599, "b": 5.554, "c": 14.266, "beta": 103.18}, "sites": [["Zr", "8f", 0.1152, 0.0793, 0.0959], ["Zr", "8f", 0.2158, 0.0869, 0.4041], ["W", "8f", 0.0603, 0.413, 0.9201], ["Al", "4e", 0, 0.8642, 0.25], ["Al", "8f", 0.1406, 0.4441, 0.2485], ["C", "4c", 0.25, 0.25, 0], ["C", "8f", 0.0806, 0.2581, 0.5]], "relaxed_in": "r²SCAN", "starting_structure": "a calculated one from the Open Quantum Materials Database"}, "values": {"plasma_frequency_eV": 2.47, "rms_fermi_velocity_1e5_m_per_s": 3.34, "resistivity_times_mean_free_path_1e-16_ohm_m2": 29.2, "lowest_plasma_frequency_eV": 1.75, "highest_plasma_frequency_eV": 2.96, "resistivity_times_mean_free_path_along_best_axis_1e-16_ohm_m2": 21.2, "resistivity_times_mean_free_path_along_worst_axis_1e-16_ohm_m2": 51.0}, "ground_state": {"method": "r²SCAN", "program": "dft", "energy_above_hull_meV_per_atom": 75, "magnetic_order": "none"}, "notes_on_the_results": {"notes": ["The plasma frequency is 2.96 eV at 7° from a, 2.54 along b and 1.75 at 7° from the normal to the ab plane, with a root mean square of 2.47. On their own k-mesh, these sums have 0.32 states per eV and atom at the Fermi level.", "The resistivity times λ is 21.2 × 10⁻¹⁶ Ω m² at 6° from a, 27.8 along b and 51.0 at 6° from the normal to the ab plane, with a harmonic mean of 29.2."]}, "run_times": {"this_property": ["r²SCAN single point with band energies, 13 runs (24 atoms, 144 k-points): from 12 s (bands at 61 k-points) to 1.9 min (bands at 607 k-points) on 16 vCPUs, summing to 14 min.", "BoltzTraP2, band interpolation and Boltzmann transport, 4 runs (24 atoms, 7 bands): from 2 s (61 irreducible k-points) to 6 s (1,214 irreducible k-points) on 4 vCPUs (Intel Xeon), summing to 13 s.", "BoltzTraP2, band interpolation and Boltzmann transport (24 atoms, 7 bands, 3,472 irreducible k-points): 30 s on 32 vCPUs (AMD EPYC).", "Together these used 4.0 vCPU-hours."]}}